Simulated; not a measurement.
{"formula": "SrAgF4", "space_group": "I4/mcm", "property": "altermagnetism and spin splitting", "method": {"name": "r²SCAN", "program": "dft", "known_error": "Its classing of a given order agreed with a second analysis for all 137 antiferromagnets in our tests, so it is as sure as the calculated order and structure."}, "notes": ["The remaining notes are on the crystal's structure and ground state.", "r²SCAN can choose the wrong magnetic order, or give one to a crystal that really has none."], "caution": "The crystal's structure or ground state is in some doubt; see the notes after the results.", "values": {"is_altermagnet": false, "largest_spin_moment_within_a_sphere_μB": 0.58, "best_other_order_less_best_altermagnet_meV_per_magnetic_atom": -3.5}, "structure": {"cell": {"a": 5.756, "c": 11.136}, "sites": [["Ag", "4d", 0, 0.5, 0], ["Sr", "4a", 0, 0, 0.25], ["F", "16l", 0.1873, 0.6873, 0.129]], "relaxed_in": "r²SCAN", "starting_structure": "a calculated one, made by putting other elements into a structure from the Materials Project or the Crystallography Open Database and relaxing it with the learned potential PET-OMat"}, "ground_state": {"method": "r²SCAN", "program": "dft", "energy_above_hull_meV_per_atom": 0, "magnetic_order": "antiferromagnetic"}, "notes_on_the_results": {"notes": ["In the calculated order, spins are parallel out to 4.07 Å, and opposed in all of the Ag–Ag pairs at 5.57 Å and in none at 5.76 Å. The real crystal's pattern can be another.", "It isn't an altermagnet, since a translation takes one spin's atoms to the other's, which makes the two spins' bands the same at every k-point. Of the orders that were searched, the best altermagnet lies 3.5 meV per Ag higher. That compares the best order of each sort on the structure and k-points of the search's rougher runs, and so leaves out what each gains by relaxing.", "The remaining notes are on the crystal's structure and ground state.", "Without a U, the gap in r²SCAN of a compound with moments on an open d shell can be several times too narrow."]}}